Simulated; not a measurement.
{"material": "VNi₂ on 3C-SiC(110)", "family": "contacts to silicon carbide", "design": {"semiconductor": "3C-SiC", "face": "(110)", "contact": "VNi2"}, "name": "VNi₂ on 3C-SiC(110)", "semiconductor": "3C-SiC", "semiconductor_face": "(110)", "contact": "VNi2", "contact_structure": "relaxed from COD 1523674", "contact_space_group": "Immm", "spin": "none, so any magnetic order is left out", "terminating_element": null, "segregated_element": null, "method": "Periodic cells of alternating semiconductor and contact, each with two interfaces and its own orientation of the contact, which takes the strain. The learned potential PET-MAD chose each cell's endings and arrangement. Our DFT code then relaxed all but the semiconductor's middle in r²SCAN (PAW, 480 eV). A barrier joins r²SCAN's Fermi level to the bulk's HSE06 band edges through the electrostatic potential in that middle, with spin–orbit coupling in the valence edge. It and the interface energy are means of the cell's two interfaces. The interface energy is against the bulk semiconductor and the strained contact, whose strain energy is the learned potential's, at the chemical potentials given, which are in the middle of any range that is left free, and against the pure element for any added atoms. That with no reservoir has each cell at the potentials that favour it least, of those that the two crystals allow. A relaxation has settled once its forces are under 0.12 eV/Å and the next step promises under 0.03 eV, or once they are under 0.35 eV/Å and two steps have gained under 0.03 eV.", "check_against_measurements": {"summary": "This method failed its comparison with measurements on such contacts. Against 8 published barriers of cleanly laid or reacted contacts on bare 6H-SiC, it was 0.39 eV off (root mean square), and 0.18 eV too high on average. Seven more, on oxygen-covered 3C-SiC, were 0.71 eV too low. Over all 15, the difference between two contacts was 0.51 eV off, which is worse than the 0.41 eV of predicting none, and had the right sign in only 12 of 23 pairs that differ by 0.2 eV or more. Most compounds, and interface energies, are unchecked. The calculated gaps are 0.11 to 0.14 eV under the measured ones in Hara's thesis (Kyoto University). So these values are this method's, and aren't known to be a real contact's.", "properties": {}}, "notes": ["every interface is clean and at 0 K; the search lets the outer 3 to 4 Å of each crystal mix, which for a reactive metal can take up most or all of the contact, as that may be only 11 Å thick", "the search is short and can miss the lowest arrangement, and the barriers have no image lowering or band bending", "the k-mesh is shifted to leave out the zone's centre, so states at a band's very edge aren't sampled; a negative barrier means that the Fermi level lies in the band, and its size is rough", "VASP supplied the band edges' small steps from the k-mesh to the true extrema, and the spin–orbit shift"], "caution": "Some of these results are doubtful; see the notes after them.", "electron_barrier_eV": 0.79, "hole_barrier_eV": 1.43, "hse06_band_gap_eV": 2.22, "interface_energy_J_per_m2": 1.85, "interface_energy_with_no_reservoir_J_per_m2": 2.45, "values_are": "means over the cells", "cells_without_a_result": 0, "barrier_standard_error_eV": 0.27, "barrier_standard_error_is": "from the 0.27 eV by which such a contact's cells usually scatter", "chemical_potentials_against_the_elements_eV": {"Si": -0.36, "C": -0.36, "V": -0.34, "Ni": -0.17}, "cells": [{"contact_face": "(001)", "contact_strains_percent": [0.6, 0.5], "area_angstrom2": 53.6, "formula": "C49Ni41Si57V17", "electron_barrier_eV": 0.79, "hole_barrier_eV": 1.43, "interface_energy_J_per_m2": 1.85, "rough_electron_barriers_at_the_semiconductors_upper_and_lower_faces_from_the_field_in_its_middle_eV": [0.71, 0.87], "k_mesh": [4, 4, 1], "largest_force_eV_per_angstrom": 0.118, "relaxation_settled": true, "thickest_mixed_layer_angstrom": 2.4, "contact_atoms": 58, "contact_atoms_over_3.6_angstrom_from_the_semiconductors": 25, "structure_from_the_learned_potential": {"lattice_angstrom": [[6.157, 4.354, 0.0], [-6.157, 4.354, 0.0], [3.027, 1.902, 33.114]], "species": ["V", "V", "V", "V", "V", "V", "Ni", "Ni", "Ni", "Ni", "Ni", "Ni", "Si", "Ni", "Ni", "Ni", "Si", "Ni", "Si", "Si", "Si", "Ni", "Si", "Si", "Si", "C", "C", "C", "Si", "C", "Si", "Si", "C", "C", "Si", "C", "C", "Si", "Si", "C", "Si", "C", "Si", "C", "Si", "C", "Si", "C", "Si", "C", "Si", "C", "Si", "C", "Si", "C", "Si", "C", "Si", "C", "Si", "C", "Si", "C", "Si", "C", "Si", "C", "Si", "C", "Si", "C", "Si", "C", "Si", "C", "Si", "C", "Si", "C", "Si", "C", "Si", "C", "Si", "C", "Si", "C", "Si", "C", "Si", "C", "Si", "C", "Si", "C", "Si", "C", "Si", "C", "Si", "C", "Si", "Si", "C", "Si", "C", "Si", "C", "C", "C", "C", "Si", "C", "Si", "Si", "C", "Si", "Ni", "Si", "Si", "Ni", "Si", "Ni", "Ni", "Ni", "Ni", "C", "V", "V", "V", "V", "Si", "V", "Ni", "Ni", "Ni", "Ni", "Ni", "Ni", "Ni", "Ni", "Ni", "Ni", "Ni", "Ni", "V", "V", "V", "V", "V", "V", "Ni", "Ni", "Ni", "Ni", "Ni", "Ni", "Ni", "Ni", "Ni", "Ni", "Ni", "Ni"], "cartesian_positions_angstrom": [[-0.539, 3.349, -13.693], [1.577, 1.655, -13.561], [-0.599, 7.7, -13.57], [1.64, 6.042, -13.484], [-2.525, 4.716, -13.436], [3.6, 4.704, -13.323], [3.392, 2.439, -12.335], [-2.558, 2.637, -12.18], [-0.258, 5.747, -12.194], [-0.332, 1.396, -12.151], [1.309, 3.712, -12.14], [-4.845, 3.708, -12.017], [-0.836, 3.687, -11.278], [5.016, 3.566, -11.222], [2.007, 5.807, -10.875], [1.812, 1.51, -10.712], [4.26, 5.58, -10.51], [-1.872, 5.61, -10.501], [2.772, 3.641, -10.286], [-3.248, 3.865, -10.256], [-5.77, 4.404, -9.965], [0.398, 4.585, -9.768], [1.524, 6.455, -8.532], [-1.509, 6.53, -8.494], [1.492, 2.179, -8.461], [-3.113, 3.236, -8.464], [0.041, 7.653, -8.461], [3.066, 3.224, -8.441], [-1.535, 2.223, -8.404], [-0.013, 3.262, -8.412], [-3.08, 4.365, -6.958], [3.075, 4.353, -6.946], [-1.531, 5.449, -6.938], [1.54, 5.433, -6.926], [0.001, 4.357, -6.928], [-4.621, 5.429, -6.927], [4.618, 5.429, -6.916], [0.007, 0.001, -6.912], [1.544, 6.532, -5.397], [-0.001, 3.266, -5.375], [-1.544, 6.53, -5.392], [-3.076, 3.273, -5.402], [-1.538, 2.182, -5.383], [3.078, 3.267, -5.394], [1.538, 2.18, -5.391], [-0.002, 7.613, -5.384], [-3.079, 4.354, -3.848], [1.539, 5.442, -3.848], [0.0, 0.0, -3.848], [-1.539, 5.442, -3.848], [0.0, 4.354, -3.848], [-1.539, 1.088, -3.848], [3.079, 4.354, -3.848], [1.539, 1.088, -3.848], [-1.539, 6.531, -2.309], [-3.079, 3.265, -2.309], [1.539, 2.177, -2.309], [0.0, 7.619, -2.309], [1.539, 6.531, -2.309], [0.0, 3.265, -2.309], [-1.539, 2.177, -2.309], [3.079, 3.265, -2.309], [-6.157, 4.354, -0.77], [-1.539, 5.442, -0.77], [3.079, 4.354, -0.77], [1.539, 1.088, -0.77], [-3.079, 4.354, -0.77], [1.539, 5.442, -0.77], [0.0, 4.354, -0.77], [-1.539, 1.088, -0.77], [1.539, 2.177, 0.77], [0.0, 7.619, 0.77], [-1.539, 2.177, 0.77], [3.079, 3.265, 0.77], [-1.539, 6.531, 0.77], [-3.079, 3.265, 0.77], [1.539, 6.531, 0.77], [0.0, 3.265, 0.77], [3.079, 4.354, 2.309], [1.539, 1.088, 2.309], [0.0, 4.354, 2.309], [-1.539, 1.088, 2.309], [-6.157, 4.354, 2.309], [-1.539, 5.442, 2.309], [-3.079, 4.354, 2.309], [1.539, 5.442, 2.309], [-1.539, 2.177, 3.848], [3.079, 3.265, 3.848], [1.539, 6.531, 3.848], [0.0, 3.265, 3.848], [1.539, 2.177, 3.848], [0.0, 7.619, 3.848], [-1.539, 6.531, 3.848], [-3.079, 3.265, 3.848], [-0.007, 4.352, 5.383], [-1.543, 1.089, 5.409], [-3.073, 4.353, 5.394], [1.539, 5.435, 5.372], [3.079, 4.349, 5.412], [-4.61, 5.443, 5.378], [0.003, 0.006, 5.386], [-1.543, 5.443, 5.384], [1.544, 6.526, 6.893], [1.545, 2.174, 6.91], [0.005, 7.609, 6.901], [-1.54, 6.55, 6.922], [-0.007, 3.228, 6.922], [-1.548, 2.159, 6.971], [-3.076, 3.258, 6.956], [3.082, 3.271, 6.982], [1.567, 5.369, 8.359], [-4.67, 5.382, 8.386], [-0.008, 4.384, 8.38], [-1.512, 5.501, 8.412], [-3.098, 4.382, 8.474], [-0.065, 8.627, 8.504], [-1.529, 1.121, 8.553], [3.116, 4.29, 8.64], [-0.941, 6.855, 9.896], [1.259, 6.305, 9.908], [1.39, 1.914, 10.003], [-1.58, 4.53, 10.12], [-1.352, 2.138, 10.22], [0.71, 4.046, 10.788], [3.026, 3.154, 10.79], [-3.36, 3.091, 10.863], [-5.688, 4.247, 10.914], [-1.752, 5.996, 11.514], [-3.532, 5.206, 12.074], [2.571, 5.232, 12.08], [0.382, 6.444, 12.148], [0.425, 2.098, 12.206], [4.669, 3.775, 12.294], [-1.463, 3.723, 12.303], [2.55, 3.006, 13.328], [-3.618, 2.97, 13.35], [0.554, 4.382, 13.398], [-5.675, 4.351, 13.395], [-1.595, 1.502, 13.429], [-1.55, 5.887, 13.495], [-1.567, 3.691, 14.675], [2.541, 5.155, 14.603], [-3.627, 5.15, 14.584], [0.496, 6.565, 14.658], [0.488, 2.218, 14.638], [4.586, 3.688, 14.668], [-3.631, 2.979, 15.865], [0.491, 4.405, 15.902], [-5.668, 4.401, 15.893], [-1.562, 5.854, 15.948], [-1.545, 1.508, 15.911], [2.526, 2.966, 15.85], [-1.565, 3.671, 17.156], [2.547, 5.15, 17.089], [-3.618, 5.159, 17.111], [0.489, 6.583, 17.202], [0.491, 2.245, 17.195], [4.579, 3.668, 17.149], [-3.597, 3.029, 18.368], [0.471, 4.408, 18.403], [-5.683, 4.422, 18.35], [-1.588, 5.806, 18.45], [-1.554, 1.486, 18.409], [2.526, 2.989, 18.38]]}, "structure_relaxed_in_r2scan": {"lattice_angstrom": [[6.157, 4.354, 0.0], [-6.157, 4.354, 0.0], [3.052, 1.96, 33.093]], "species": ["V", "V", "V", "V", "V", "V", "Ni", "Ni", "Ni", "Ni", "Ni", "Ni", "Si", "Ni", "Ni", "Ni", "Si", "Ni", "Si", "Si", "Si", "Ni", "Si", "Si", "Si", "C", "C", "C", "Si", "C", "Si", "Si", "C", "C", "Si", "C", "C", "Si", "Si", "C", "Si", "C", "Si", "C", "Si", "C", "Si", "C", "Si", "C", "Si", "C", "Si", "C", "Si", "C", "Si", "C", "Si", "C", "Si", "C", "Si", "C", "Si", "C", "Si", "C", "Si", "C", "Si", "C", "Si", "C", "Si", "C", "Si", "C", "Si", "C", "Si", "C", "Si", "C", "Si", "C", "Si", "C", "Si", "C", "Si", "C", "Si", "C", "Si", "C", "Si", "C", "Si", "C", "Si", "C", "Si", "Si", "C", "Si", "C", "Si", "C", "C", "C", "C", "Si", "C", "Si", "Si", "C", "Si", "Ni", "Si", "Si", "Ni", "Si", "Ni", "Ni", "Ni", "Ni", "C", "V", "V", "V", "V", "Si", "V", "Ni", "Ni", "Ni", "Ni", "Ni", "Ni", "Ni", "Ni", "Ni", "Ni", "Ni", "Ni", "V", "V", "V", "V", "V", "V", "Ni", "Ni", "Ni", "Ni", "Ni", "Ni", "Ni", "Ni", "Ni", "Ni", "Ni", "Ni"], "cartesian_positions_angstrom": [[-0.558, 3.31, -13.666], [1.556, 1.652, -13.546], [-0.599, 7.666, -13.548], [1.625, 6.015, -13.471], [-2.555, 4.682, -13.393], [3.577, 4.657, -13.282], [3.368, 2.421, -12.29], [-2.569, 2.591, -12.176], [-0.27, 5.67, -12.184], [-0.355, 1.324, -12.166], [1.299, 3.676, -12.117], [-4.849, 3.667, -12.0], [-0.838, 3.592, -11.243], [5.023, 3.512, -11.18], [2.002, 5.798, -10.842], [1.783, 1.488, -10.704], [4.258, 5.555, -10.504], [-1.893, 5.576, -10.495], [2.767, 3.622, -10.278], [-3.255, 3.843, -10.248], [-5.797, 4.414, -9.939], [0.314, 4.644, -9.799], [1.516, 6.442, -8.517], [-1.503, 6.526, -8.501], [1.501, 2.177, -8.465], [-3.115, 3.226, -8.458], [0.039, 7.65, -8.453], [3.074, 3.22, -8.44], [-1.528, 2.236, -8.408], [0.006, 3.276, -8.406], [-3.081, 4.364, -6.953], [3.077, 4.356, -6.941], [-1.53, 5.447, -6.941], [1.542, 5.432, -6.916], [0.004, 4.36, -6.916], [-4.62, 5.431, -6.926], [4.62, 5.439, -6.919], [0.005, 0.007, -6.903], [1.547, 6.534, -5.393], [-0.0, 3.264, -5.373], [-1.544, 6.531, -5.394], [-3.074, 3.273, -5.399], [-1.538, 2.183, -5.381], [3.08, 3.267, -5.394], [1.541, 2.182, -5.39], [-0.001, 7.613, -5.384], [-3.079, 4.354, -3.848], [1.539, 5.442, -3.848], [0.0, 0.0, -3.848], [-1.539, 5.442, -3.848], [0.0, 4.354, -3.848], [-1.539, 1.088, -3.848], [3.079, 4.354, -3.848], [1.539, 1.088, -3.848], [-1.539, 6.531, -2.309], [-3.079, 3.265, -2.309], [1.539, 2.177, -2.309], [0.0, 7.619, -2.309], [1.539, 6.531, -2.309], [0.0, 3.265, -2.309], [-1.539, 2.177, -2.309], [3.079, 3.265, -2.309], [-6.157, 4.354, -0.77], [-1.539, 5.442, -0.77], [3.079, 4.354, -0.77], [1.539, 1.088, -0.77], [-3.079, 4.354, -0.77], [1.539, 5.442, -0.77], [0.0, 4.354, -0.77], [-1.539, 1.088, -0.77], [1.539, 2.177, 0.77], [0.0, 7.619, 0.77], [-1.539, 2.177, 0.77], [3.079, 3.265, 0.77], [-1.539, 6.531, 0.77], [-3.079, 3.265, 0.77], [1.539, 6.531, 0.77], [0.0, 3.265, 0.77], [3.079, 4.354, 2.309], [1.539, 1.088, 2.309], [0.0, 4.354, 2.309], [-1.539, 1.088, 2.309], [-6.157, 4.354, 2.309], [-1.539, 5.442, 2.309], [-3.079, 4.354, 2.309], [1.539, 5.442, 2.309], [-1.539, 2.177, 3.848], [3.079, 3.265, 3.848], [1.539, 6.531, 3.848], [0.0, 3.265, 3.848], [1.539, 2.177, 3.848], [0.0, 7.619, 3.848], [-1.539, 6.531, 3.848], [-3.079, 3.265, 3.848], [-0.009, 4.353, 5.38], [-1.544, 1.084, 5.408], [-3.073, 4.355, 5.39], [1.537, 5.433, 5.372], [3.077, 4.347, 5.413], [-4.612, 5.439, 5.375], [0.001, 0.003, 5.387], [-1.543, 5.442, 5.383], [1.542, 6.531, 6.885], [1.544, 2.169, 6.903], [0.0, 7.607, 6.906], [-1.544, 6.538, 6.927], [-0.005, 3.222, 6.916], [-1.55, 2.154, 6.971], [-3.076, 3.256, 6.951], [3.079, 3.26, 6.98], [1.572, 5.383, 8.356], [-4.665, 5.382, 8.384], [0.009, 4.388, 8.354], [-1.51, 5.481, 8.411], [-3.095, 4.376, 8.466], [-0.066, 8.62, 8.511], [-1.538, 1.1, 8.549], [3.104, 4.283, 8.636], [-0.916, 6.805, 9.928], [1.267, 6.3, 9.908], [1.454, 1.875, 10.006], [-1.503, 4.386, 10.052], [-1.469, 1.998, 10.27], [0.769, 3.984, 10.715], [3.056, 3.15, 10.805], [-3.415, 3.144, 10.862], [-5.723, 4.273, 10.908], [-1.757, 5.948, 11.498], [-3.53, 5.227, 12.115], [2.575, 5.28, 12.044], [0.338, 6.437, 12.158], [0.44, 2.133, 12.195], [4.67, 3.855, 12.289], [-1.47, 3.815, 12.28], [2.561, 3.058, 13.343], [-3.615, 2.992, 13.341], [0.574, 4.391, 13.385], [-5.663, 4.372, 13.4], [-1.586, 1.56, 13.419], [-1.559, 5.935, 13.508], [-1.553, 3.734, 14.662], [2.553, 5.194, 14.595], [-3.634, 5.18, 14.6], [0.496, 6.581, 14.664], [0.5, 2.232, 14.635], [4.6, 3.736, 14.671], [-3.622, 3.013, 15.873], [0.5, 4.422, 15.908], [-5.661, 4.422, 15.914], [-1.561, 5.883, 15.947], [-1.54, 1.547, 15.906], [2.539, 3.008, 15.856], [-1.559, 3.698, 17.155], [2.56, 5.186, 17.098], [-3.61, 5.193, 17.117], [0.489, 6.606, 17.214], [0.496, 2.269, 17.197], [4.584, 3.694, 17.149], [-3.596, 3.054, 18.369], [0.477, 4.432, 18.409], [-5.677, 4.448, 18.376], [-1.584, 5.835, 18.457], [-1.545, 1.515, 18.418], [2.524, 3.018, 18.379]]}}], "notes_on_the_results": {"notes": ["in its cell the two crystals have mixed, so the interface isn't abrupt: the barrier there is that of the mixed layer found, and not of the contact's own crystal and face, and the interface energy includes the heat of that reaction, as far as this thin cell and short search let it go", "the search could add or remove atoms at the chemical potentials given, as if from a reservoir, and the interface energy includes what that gained; had the two crystals been their only source, with pure elements left over, the same cells would give 2.45 J/m², or less if those elements reacted in turn"]}, "run_times": ["structure search with the learned potential PET-MAD, 3 runs (120 to 164 atoms): 823 to 1,179 s each on 16 vCPUs (AMD EPYC).", "r²SCAN relaxation in our DFT code (164 atoms): 129 s on 16 vCPUs (AMD EPYC).", "r²SCAN single point in our DFT code (164 atoms): 890 s on 16 vCPUs (AMD EPYC)."]}